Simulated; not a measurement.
{"formula": "NaSn2MoF8", "space_group": "P-1", "property": "refractive index and optical absorption", "method": {"name": "r²SCAN+U by independent particles, moved to HSE06's gap, without excitons, local fields, phonons or spin–orbit coupling", "program": "dft", "known_error": "We have no test on magnets, and in our tests on 54 other crystals with direct gaps over 1.2 eV, it missed the refractive index measured below the gap by 3% on average."}, "notes": ["In a magnet one shift for all transitions is crude, and those within an ion's own shell, which colour many such crystals, are missing.", "Spin–orbit coupling, which is left out, may change the gap and this spectrum.", "The onsets share the error of HSE06's gap. In our one test on a magnet of a 4d or 5d metal HSE06's gap was about 2 eV wider than the measured one, and in 44 magnetic insulators of 3d metals it missed by 0.7 eV on average.", "Coordinates of k are in the reciprocal axes of the conventional cell.", "The remaining notes are on the crystal's structure and ground state.", "The gap in r²SCAN+U may be too narrow, but a U on Mo or W can also open a gap in a crystal that is really a metal.", "r²SCAN+U can choose the wrong magnetic order, or give one to a crystal that really has none."], "caution": "The crystal's structure or ground state is in some doubt; see the notes after the results.", "structure": {"cell": {"a": 5.556, "b": 5.395, "c": 7.889, "alpha": 68.1, "beta": 65.15, "gamma": 76.93}, "sites": [["Na", "1a", 0, 0, 0], ["Sn", "2i", 0.4298, 0.4737, 0.7996], ["Mo", "1b", 0, 0, 0.5], ["F", "2i", 0.3564, 0.1886, 0.3483], ["F", "2i", 0.0812, -0.1348, 0.752], ["F", "2i", 0.2281, 0.6612, 0.4381], ["F", "2i", 0.2986, 0.6651, 0.0489]], "relaxed_in": "r²SCAN+U (U = 2.7 eV on Mo)", "starting_structure": "a calculated one from the Alexandria database"}, "values": {"refractive_index_at_long_wavelengths": 1.69, "electronic_permittivity": 2.85, "refractive_index_at_589_nm": 1.73, "refractive_index_at_589_nm_by_polarisation": {"at 24° from a": 1.7, "at 45° from c": 1.74, "at 54° from b": 1.75}, "birefringence_at_long_wavelengths": 0.045, "birefringence_at_589_nm": 0.056, "abbe_number": 23, "onset_of_direct_absorption_at_1_per_μm_eV": 3.9, "onset_above_band_gap_eV": 0.48, "onset_of_direct_absorption_at_10_per_μm_eV": 4.87, "direct_absorption_at_589_nm_per_μm": 0, "efficiency_of_an_ideal_solar_cell_0.5_μm_thick_by_direct_absorption_percent": 0.2}, "ground_state": {"method": "r²SCAN+U", "program": "dft", "energy_above_hull_meV_per_atom": 42, "magnetic_order": "ferromagnetic", "kind_of_order_is_decided_in_this_method": false}, "notes_on_the_results": {"notes": ["Every transition is moved up by 0.07 eV, which makes the least direct gap 3.42 eV, as in HSE06. That is also its band gap.", "The transition across r²SCAN+U's least direct gap, at the zone-boundary point k = (0, 0.5, 0), is forbidden or nearly so: its Kane energy 2|p|²/m is under 0.01 eV. The first transition at that point whose mean Kane energy is 1 eV or more lies 1.50 eV higher.", "Direct absorption that is under 1 per μm, but can still matter in a thick piece, begins at the least direct gap of 3.42 eV.", "Some polarisation reaches 1 per μm at 3.80 eV, and at 4.33 eV all of them do, a spread of 0.53 eV. The first polarisation lies at 40° from b and the last at 11° from a, 90° apart.", "Up to 10 eV, the mean ε₂, smoothed by 0.1 eV, has peaks of 3.3 at 5.7 eV and 2.5 at 8.2 eV.", "The remaining notes are on the crystal's structure and ground state.", "The crystal's relaxation moved far from the starting structure.", "The magnetic order is undecided, since the lowest states are too close to rank with confidence.", "The gap depends on the order: in r²SCAN+U and on the same k-points, another state, with opposed spins and no net moment, has a gap that is 0.12 eV wider."]}, "run_times": {"this_property": ["HSE06 single point with band energies (12 atoms, 36 k-points, bands at 7 k-points, spin-polarised): 29 s on 16 vCPUs (Intel Xeon).", "PBEsol+U single point (12 atoms, 18 k-points, spin-polarised): 7 s on 4 vCPUs (AMD EPYC).", "HSE06 single point (12 atoms, 36 k-points, spin-polarised): 23 s on 16 vCPUs (Intel Xeon).", "r²SCAN+U single point with independent-particle optics (12 atoms, 216 k-points, 108-point k-mesh for the optics, 101 bands, k·p interpolation between the k-points, spin-polarised): 31 s on 16 vCPUs (AMD EPYC).", "r²SCAN+U single point with independent-particle optics (12 atoms, 216 k-points, 1 k-point for the optics, 26 empty bands, spin-polarised): 29 s on 16 vCPUs (AMD EPYC).", "Together these used 30 vCPU-minutes."]}}